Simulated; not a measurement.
{"step": "SiHCl3* → SiHCl2* + Cl*", "covered_by": "Si*, 18 in the cell, or 14.5 a nm²", "face": "tetragonal WSi₂(112)", "about": "Part of a network of reactions for the thermal atomic layer deposition of WSi2 on itself. The slab was cut from the crystal at rev-vdW-DF2's lattice (a = 3.226, c = 7.858 Å), and is 8.4 Å thick, with its lowest 57% of atoms held and Si outermost. In rev-vdW-DF2 it had the lowest surface energy of 19 endings of 9 low-index faces that aren't polar, each in its smallest cell, at chemical potentials midway between those of the film's equilibria with its two neighbouring solids. In rev-vdW-DF2's tests of this slab with Cl, CO and an adatom, a finer k-mesh than the energies' moved an energy of adsorption by up to 0.005 eV (0.3%), a wider cell (where the site was the same) by 0.04 eV (2.4%), and more held layers by 0.09 eV (5.5%), where the percentages are of those energies' mean size. Its outer atoms shift off their symmetric places, in patterns that lie within 0.02 eV a cell of one another. The film is taken to be this form of the crystal, though it may grow in another, or be amorphous.", "method": "Plane-wave PAW DFT in our DFT code. rev-vdW-DF2 made the structures and vibrations, from starts that learned potentials proposed, and r²SCAN+rVV10, optB88-vdW and RPBE are single points on those structures. optB88-vdW is close kin to rev-vdW-DF2, so their agreement shows little. RPBE has no dispersion, so it binds large fragments too weakly, to the slab and to each other. A star marks what is adsorbed. Energies are electronic, with no zero-point energy unless they say so. PET-MAD ran with D3 dispersion. The slab is W24Si60, with its lowest 48 atoms held, in a cell of 1.24 nm² by 30 Å, with a dipole correction. Its k-mesh is 2×2 shifted for structures and 3×3 for energies, which are extrapolated from a Gaussian smearing of 0.2 eV. Each energy had a search for lower electronic states. rev-vdW-DF2's also tested for a magnet, and the other methods have spin only where it found one. In a bond or a structure the slab's atoms are marked (s) and the layer's (l), and z is from the slab's highest atom under the layer alone. Atoms count as bonded within 1.22 times the sum of their covalent radii plus 0.1 Å, and hollows of different stacking aren't told apart. Wavenumbers are with the slab held still, so by the reduced mass the stretch of a bond to one of its atoms is too low, by up to about half where that atom is much the lighter. The layer is held still too, so the stretch of a heavy atom's bond to one of its light atoms can be several times too low. The layer serves as the surface. Its atoms stay near their places in the lowest arrangement found in which all touch the slab, and none of the slab's moves by over about 1.8 Å. Each energy is taken against that layer alone. Whatever the equation names is added to the whole layer. Whether such a layer would form, or last at a process's temperature, isn't tested here. Each reactant and product is at its lowest found, in a cell of its own with the whole layer. But SiHCl3* was sought by landing the free molecule, so a lower form may lie behind a barrier. A path may pass through such a form, and the values still count from the given one.", "the_layer_alone_in_rev-vdW-DF2": {"copies_by_their_bonds": {"Si to 1 Si": 7, "Si to 2 Si and 1 W": 6, "Si to 2 Si": 2, "Si to 1 Si and 1 W": 1, "Si to 3 Si and 1 W": 1, "Si to 3 Si": 1}, "contacts_of_bonding_length_between_copies": {"Si–Si": 27}, "it_rebuilds_the_face": "It moves atoms of the slab by up to about 1.4 Å."}, "search": "The learned potential PET-MAD began 36 scans and 80 guesses with the bonds half made, and refined the lowest. DFT tried 1 of its lowest paths, and a lower one may exist. Moves between sites are taken to be faster than the step.", "known_errors": ["Against 15 barriers of small molecules on Ru, Rh, Ir and NiAl, derived from measurements (three are those of functionals that match molecular beams, one of them RPBE), the mean absolute error was 0.41 eV (46% of the mean size) in rev-vdW-DF2, 0.50 (55%) in r²SCAN+rVV10, 0.35 (39%) in optB88-vdW and 0.16 (18%) in RPBE. On average rev-vdW-DF2 put the 7 from the gas 0.56 eV (77%) too low, the 5 splittings on the surface 0.29 eV (31%) too low and the 3 recombinations 0.28 eV (22%) too high. In rev-vdW-DF2, 29 differences between them of over 0.2 eV (0.87 on average) were 58% off, and 86% had the right sign. So rev-vdW-DF2 missed our pass mark (0.2 eV and 25%, with differences under 50% off and 85% right in sign). RPBE met it. Trends between faces are barely tested. No measured case had a halogen, a precursor or a large ligand, or was on Mo or a silicide.", "That check is of clean faces. Among spectators only two values were checked, water's binding among O on Ru and CO's barrier to burning among O on Rh (with 0.44 of a layer, against the measured 0.5), and the mean absolute error was 0.18 eV (20% of the mean size) in rev-vdW-DF2, 0.33 (37%) in r²SCAN+rVV10, 0.18 (21%) in optB88-vdW and 0.27 (30%) in RPBE. These are too few for a pass.", "A lower arrangement may exist. A fragment that is no step's reactant has seldom had such a start.", "Of 161 random states and tops on covered faces, a search twice as long from another seed found one lower by over 0.1 eV for 29 (18%), by 1.12 eV at most, and only a higher one for 25. It found one for 1 of the 2 that had none.", "In 14 random cases with no spin in the narrower cells, VASP's r²SCAN+rVV10 gave the saddles' heights over their two ends within 0.008 eV of this program's on average (1.0% of their mean size), and 0.04 eV at worst."], "outcome": "The top is a saddle that was converged on DFT's forces, with a negative curvature along its mode. DFT relaxations from its two sides gave the structures before and after it. Those could stop at 0.05 eV/Å, so either may be a shelf and no true minimum. The saddle's mode hardly changes the reacting Cl–Si distance, so it's mainly another motion, such as a turn, a slide or an approach to the slab.", "top_above_the_reactants_eV": {"covered": {"rev-vdW-DF2": 0.38, "r²SCAN+rVV10": 0.44, "optB88-vdW": 0.36, "RPBE": 0.63, "range": "0.27 eV, 60% of their mean size (0.08 eV without RPBE)"}, "clean": {"rev-vdW-DF2": 0.53, "r²SCAN+rVV10": 0.63, "optB88-vdW": 0.56, "RPBE": 0.67}}, "top_above_the_free_molecule_eV": {"covered": {"rev-vdW-DF2": -0.04, "r²SCAN+rVV10": 0.01, "optB88-vdW": -0.15, "RPBE": 0.85, "range": "1.00 eV, 381% of their mean size (0.16 eV without RPBE)", "signs": "differ, but only by RPBE's"}, "clean": {"rev-vdW-DF2": 0.13, "r²SCAN+rVV10": 0.21, "optB88-vdW": 0.06, "RPBE": 0.89}}, "top_above_the_products_eV": {"covered": {"rev-vdW-DF2": 1.76, "r²SCAN+rVV10": 1.93, "optB88-vdW": 1.91, "RPBE": 1.84, "range": "0.17 eV, 9% of their mean size (0.17 eV without RPBE)"}, "clean": {"rev-vdW-DF2": 1.9, "r²SCAN+rVV10": 2.13, "optB88-vdW": 1.91, "RPBE": 1.98}}, "reaction_energy_eV": {"covered": {"rev-vdW-DF2": -1.39, "r²SCAN+rVV10": -1.49, "optB88-vdW": -1.55, "RPBE": -1.21, "range": "0.34 eV, 24% of their mean size (0.16 eV without RPBE)", "signs": "agree"}, "clean": {"rev-vdW-DF2": -1.37, "r²SCAN+rVV10": -1.5, "optB88-vdW": -1.35, "RPBE": -1.32}}, "rise_of_the_top_from_the_clean_face_eV": {"rev-vdW-DF2": -0.17, "r²SCAN+rVV10": -0.21, "optB88-vdW": -0.21, "RPBE": -0.04, "range": "0.17 eV, 108% of their mean size (0.04 eV without RPBE)", "signs": "agree"}, "rates": {"about": "By transition-state theory, at kT/h over the highest in free energy of the top and the two sides, with no tunnelling, diffusion or count of equivalent paths. Where two fragments meet, a constant is per site, and is to be multiplied by both coverages. The adsorbate's atoms vibrate harmonically on a rigid slab, with imaginary modes and those under 50 cm⁻¹ raised to that, which understates the entropy of what is loosely bound. They leave out the layer's own vibrations and the entropy of its arrangements.", "°C": [200, 300, 400], "forward": {"rev-vdW-DF2_zero_point_change_to_the_top_eV": -0.01, "rev-vdW-DF2_prefactor_over_the_top_at_300_°C_per_s": "1.3e+12", "log10_rate_constant_per_s": {"rev-vdW-DF2": [8.2, 8.9, 9.4], "r²SCAN+rVV10": [7.5, 8.3, 8.9], "optB88-vdW": [8.3, 9.0, 9.5], "RPBE": [5.5, 6.7, 7.5], "range": [2.8, 2.3, 2.0], "range_without_RPBE": [0.8, 0.7, 0.6]}}, "backward": {"rev-vdW-DF2_zero_point_change_to_the_top_eV": 0.01, "rev-vdW-DF2_prefactor_over_the_top_at_300_°C_per_s": "3.2e+12", "log10_rate_constant_per_s": {"rev-vdW-DF2": [-6.4, -3.1, -0.7], "r²SCAN+rVV10": [-8.1, -4.5, -2.0], "optB88-vdW": [-8.0, -4.4, -1.9], "RPBE": [-7.1, -3.7, -1.3], "range": [1.7, 1.4, 1.3], "range_without_RPBE": [1.7, 1.4, 1.3]}}, "from_the_gas": {"about": "Of an ideal gas that is trapped at every collision, and then either leaves or takes this step, on 15 sites a nm².", "collisions_per_site_and_s_at_10_Pa": [6900.0, 6300.0, 5800.0], "log10_chance_per_collision": {"rev-vdW-DF2": [-3.8, -3.7, -3.6], "r²SCAN+rVV10": [-4.4, -4.2, -4.0], "optB88-vdW": [-2.7, -2.7, -2.8], "RPBE": [-13.3, -11.6, -10.3], "range": [10.6, 8.9, 7.5], "range_without_RPBE": [1.7, 1.5, 1.2]}}}, "in_rev-vdW-DF2": {"apart": {"SiHCl3*": "no bond to the slab", "Cl*": "Cl to 1 Si", "SiHCl2*": "Si to 1 Si"}, "along_the_path": {"before": {"eV_against_the_top_on_the_structures_mesh": -0.33, "parting_Cl1–Si2_Å": 2.05, "bonded": "no bond to the slab"}, "top": {"eV_against_the_top_on_the_structures_mesh": 0.0, "parting_Cl1–Si2_Å": 2.11, "bonded": "Si to 1 Si"}, "after": {"eV_against_the_top_on_the_structures_mesh": -1.18, "parting_Cl1–Si2_Å": 3.57, "bonded": "Cl to 1 Si; Si to 1 Si"}}, "at_the_top": {"bonds_to_the_slab_Å": {"Si2–Si(l)": [2.84]}, "own_bonds_Å": {"Cl1–Si2": 2.11, "Si2–H3": 1.48, "Si2–Cl4": 2.1, "Si2–Cl5": 2.11}, "bader_charge_e": -0.26, "bader_charges_e": {"Cl1": -0.73, "Si2": 2.59, "H3": -0.62, "Cl4": -0.75, "Cl5": -0.74}, "work_function_eV": {"the_layer_alone": 4.77, "with_it": 5.17}, "wavenumbers_cm-1": "88i 13 27 45 69 94 134 140 161 364 499 509 826 866 2188", "structure_Å": "Cl1 0.00 0.00 4.78; Si2 -0.70 1.99 4.87; H3 -0.88 2.07 6.34; Cl4 -2.71 2.19 4.30; Cl5 0.59 3.65 4.67; Si(l) -0.09 1.66 2.11"}}, "notes": ["SiHCl3* is taken as it lands from the gas, with no full bond from its Si to the slab. A form with one may be much lower, and may be the one in which it lands on another face.", "The two faces' tops are bound in unlike ways, so their difference includes a change of path.", "In RPBE the reactant lies above the free molecule at this structure, so barriers and rates from that state mean little there."], "doubts": ["Some of these results are doubtful; see the notes after them."], "notes_on_the_results": {"doubts": ["In rev-vdW-DF2 3 of 5 starts of SiHCl3* didn't stay as they were. The lowest of those moved an atom of the surface by 1.8 Å, 0.11 eV above the given state.", "Cl* moves an atom of the slab or the layer by 1.48 Å, so it doesn't simply lie on the face as that was cut.", "In rev-vdW-DF2 2 of 4 starts of SiHCl2* didn't stay as they were. The lowest of those moved an atom of the surface by 1.8 Å, 0.28 eV above the given state.", "In rev-vdW-DF2 1 of 5 starts of SiHCl2* on the clean face didn't stay as they were. The lowest of those became SiCl2* + H*, 0.32 eV below the given state, which may be short-lived."]}, "run_times": ["a search for a fragment's layers with the learned potential PET-MAD (113 atoms): 3,032 s on 16 vCPUs (AMD EPYC).", "anneals by molecular dynamics, and relaxations with a learned potential, and not DFT (102 atoms): 103 s on one shared H100.", "relaxations with a learned potential, and not DFT (102 atoms): 2 s on one shared H100.", "rev-vdW-DF2 relaxation of a slab in our DFT code, 4 runs (102 atoms): 54 to 123 s each on 16 vCPUs (AMD EPYC).", "rev-vdW-DF2 single point on a slab in our DFT code, with a search for lower electronic states, 4 runs (102 to 107 atoms): 35 to 379 s each on 16 vCPUs (AMD EPYC, Intel Xeon).", "a search for a fragment's poses with the learned potential PET-MAD (107 atoms): 672 s on 16 vCPUs (AMD EPYC).", "a search for a step's saddles with the learned potential PET-MAD, 2 runs (107 atoms): 2,250 to 3,413 s each on 16 vCPUs (AMD EPYC).", "rev-vdW-DF2 search for a saddle and its ends in our DFT code, with the learned potential PET-MAD choosing the steps (107 atoms): 373 s on 16 vCPUs (AMD EPYC).", "r²SCAN+rVV10 single point on a slab in our DFT code, with a search for lower electronic states, 2 runs (102 to 107 atoms): 143 to 182 s each on 16 vCPUs (AMD EPYC, Intel Xeon).", "optB88-vdW single point on a slab in our DFT code, with a search for lower electronic states, 2 runs (102 to 107 atoms): 155 to 178 s each on 16 vCPUs (Intel Xeon).", "RPBE single point on a slab in our DFT code, with a search for lower electronic states, 2 runs (102 to 107 atoms): 34 to 63 s each on 16 vCPUs (AMD EPYC, Intel Xeon).", "rev-vdW-DF2 force constants of an adsorbate by finite differences in our DFT code (107 atoms): 408 s on 16 vCPUs (AMD EPYC)."]}